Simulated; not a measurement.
{"formula": "CuS", "space_group": "P6_3/mmc", "property": "the band gap in LAK, TASK, mTASK or HLE17, semilocal stand-ins for a hybrid", "method": {"name": "a meta-GGA made for gaps, starting from the crystal as relaxed in r²SCAN", "program": "VASP 6.6.1", "settings": {"functional": "TASK"}, "run_in": "TASK", "in_general": "Each meta-GGA is self-consistent on the ground state's structure and magnetic order, without spin–orbit coupling. Against measured gaps, our mean signed errors for s–p semiconductors and for insulators over 4.5 eV were: TASK +0.1 and −0.5 eV, mTASK +0.4 and +0.5, LAK −0.2 and −2.4, HLE17 −0.3 and −1.7, and r²SCAN −0.6 and −2.5. All were low for oxides with empty d shells, and TASK averaged −0.7 in oxides and fluorides. VASP gives the levels, and our own scripts find the band edges. Any check in GPAW calls Libxc through a wrapper of our own for LAK and HLE17, and makes some of its PAW files afresh."}, "structure": {"cell": {"a": 3.771, "c": 16.34}, "sites": [["Cu", "2c", "1/3", "2/3", 0.25], ["Cu", "4f", "1/3", "2/3", 0.6071], ["S", "2d", "1/3", "2/3", 0.75], ["S", "4e", 0, 0, 0.0643]], "relaxed_in": "r²SCAN", "starting_structure": "a measured one from the Crystallography Open Database"}, "values": {"band_gap_in_TASK_in_eV": 0, "excess_of_the_least_direct_gap_over_the_band_gap_in_TASK_in_eV": null}, "notes_on_the_results": {"notes": ["Band gap in TASK, by VASP, on the structure that r²SCAN gave: none, so it is a metal. It was run without spin, as the ground state has no moments, so a gap that needs moments, as a Mott insulator's does, would be missed.", "Band gap in r²SCAN itself, by our DFT code in the ground state: none, so it is a metal."]}, "run_times": {"this_calculation": ["VASP, TASK ground state and band-edge search (12 atoms, 128 k-points): 7.2 min on 16 vCPUs (Intel Xeon)."]}}